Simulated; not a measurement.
{"formula": "YZr9O20", "space_group": "P1", "property": "band gap", "method": {"name": "HSE06, without phonons or spin–orbit coupling", "program": "dft", "known_error": "We have no test on such magnets, and in our tests on 44 magnetic insulators of 3d metals HSE06 missed the measured gap by 0.7 eV on average."}, "notes": ["Whether the gap is direct is left open, since the calculated cell is nearly 5 copies of a smaller one, whose bands it folds together.", "The remaining notes are on the crystal's structure and ground state.", "r²SCAN can choose the wrong magnetic order, or give one to a crystal that really has none."], "caution": "The crystal's structure or ground state is in some doubt; see the notes after the results.", "values": {"band_gap_eV": 2.17, "gap_type": null, "least_direct_gap_eV": null, "sizes_of_the_largest_moments_within_atomic_spheres_μB": {"O": 0.52}}, "structure": {"cell": {"a": 6.464, "b": 7.267, "c": 8.12, "alpha": 76.77, "beta": 74.65, "gamma": 72.62}, "sites": [["Y", "1a", -0.0026, 0.0008, -0.0001], ["Zr", "1a", 0.1858, 0.3116, 0.6185], ["Zr", "1a", 0.2112, 0.7898, 0.6089], ["Zr", "1a", 0.3905, 0.6051, 0.2002], ["Zr", "1a", 0.4045, 0.0936, 0.1816], ["Zr", "1a", 0.601, 0.3941, 0.7995], ["Zr", "1a", 0.6006, 0.9007, 0.7898], ["Zr", "1a", 0.7851, 0.7031, 0.4004], ["Zr", "1a", 0.8134, 0.1934, 0.3972], ["Zr", "1a", 0.9775, 0.5065, 1.0006], ["O", "1a", 0.0204, 0.6669, 0.1707], ["O", "1a", 0.0776, 0.2283, 0.1443], ["O", "1a", 0.1198, 0.0687, 0.4626], ["O", "1a", 0.2014, 0.6027, 0.4557], ["O", "1a", 0.2366, 0.4705, 0.7799], ["O", "1a", 0.284, 0.0172, 0.7378], ["O", "1a", 0.3276, 0.8816, 0.0677], ["O", "1a", 0.411, 0.4016, 0.0518], ["O", "1a", 0.36, 0.2516, 0.3768], ["O", "1a", 0.4822, 0.8139, 0.3391], ["O", "1a", 0.5268, 0.679, 0.6587], ["O", "1a", 0.5765, 0.228, 0.6266], ["O", "1a", 0.623, 0.0831, 0.9413], ["O", "1a", 0.6684, 0.6289, 0.9438], ["O", "1a", 0.6975, 0.4669, 0.2626], ["O", "1a", 0.7512, 0.0328, 0.2465], ["O", "1a", 0.8262, 0.8791, 0.553], ["O", "1a", 0.8826, 0.4208, 0.5333], ["O", "1a", 0.9184, 0.3029, 0.8509], ["O", "1a", 0.9801, 0.8017, 0.8341]], "relaxed_in": "r²SCAN", "starting_structure": "a calculated one from the Materials Project"}, "ground_state": {"method": "r²SCAN", "program": "dft", "energy_above_hull_meV_per_atom": 70, "band_gap_eV": 1.01, "magnetic_order": "ferromagnetic", "kind_of_order_is_decided_in_this_method": false}, "notes_on_the_results": {"notes": ["The remaining notes are on the crystal's structure and ground state.", "The crystal's relaxation moved far from the starting structure.", "The magnetic order is undecided, since the lowest states are too close to rank with confidence."]}, "run_times": {"this_property": ["HSE06 single point with band energies (30 atoms, 24 k-points, bands at 9 k-points, spin-polarised): 3.5 min on 16 vCPUs (AMD EPYC)."]}}